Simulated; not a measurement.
{"formula": "Lu2Mo3O12", "space_group": "Pbcn", "property": "point defect", "of": {"defect": "interstitial Mo"}, "method": {"name": "r²SCAN supercell at one k-point, searched from several starting structures in PBEsol, corrected for its size, and set against HSE06's band edges", "program": "VASP 6.6.1, with our DFT code for the band edges and the permittivity, and pydefect 0.10.1 for the correction"}, "notes": ["Charges from +6 to −2 were calculated, in a supercell of 68 atoms whose images lie 9.9 Å apart. There, at one mean-value k-point, away from Γ, VASP relaxed 29 defect structures with PBEsol, and then, with r²SCAN, the best at each charge that the defect held. A relaxation stops, often at its first step in the second functional, once it is predicted to gain under 4 meV more in the first or 8 meV in the second, and that gain is counted. One that runs out of steps may have up to 50 meV left. The size correction (after Kumagai and Oba) uses a static permittivity of 6.7 to 7.3 by axis.", "The remaining notes are on the crystal's structure and ground state.", "In a wide-gap oxide of Ti, V, Nb, Ta, Mo or W, the gap in r²SCAN is typically 0 to 15% below the measured edge of absorption, by our tests."], "caution": "Some of these results are doubtful; see the notes after them.", "values": {"host_band_gap_eV": 5.49, "stable_charges": null, "transition_levels": [{"charges": "+5/+4", "above_valence_band_eV": null, "below_conduction_band_eV": null}, {"charges": "+4/+3", "above_valence_band_eV": null, "below_conduction_band_eV": null}, {"charges": "+3/+2", "above_valence_band_eV": 2.11, "below_conduction_band_eV": 3.37}, {"charges": "+2/+1", "above_valence_band_eV": 3.59, "below_conduction_band_eV": 1.89}, {"charges": "+1/0", "above_valence_band_eV": 4.76, "below_conduction_band_eV": 0.72}, {"charges": "0/-1", "above_valence_band_eV": 5.4, "below_conduction_band_eV": 0.08}], "formation_energy_with_fermi_level_at_valence_band_top_eV": {"+6": -9.2, "+5": -9.22, "+4": null, "+3": -5.37, "+2": -3.26, "+1": 0.34, "0": 5.1, "-1": 10.5, "-2": 16.25}, "formation_energy_with_fermi_level_in_mid_gap_eV": 2.23, "growth_for_these_energies": {"favours_the_defect": "most", "chemical_potentials_from_elements_at_0_K_eV": {"Mo": -1.49}, "in_equilibrium_with": ["solid Lu₂MoO₆ from the Materials Project", "solid MoO₂ from the Materials Project"]}, "opposite_growth": {"chemical_potentials_from_elements_at_0_K_eV": {"Mo": -5.45}, "in_equilibrium_with": ["O₂ gas at 1000 K and 1 bar", "solid Lu₂MoO₆ from the Materials Project"], "adds_to_formation_energy_eV": 3.96}, "unpaired_electrons": {"+5": 1, "+4": 0, "+3": 1, "+2": 2, "+1": 3, "0": 2, "-1": null}, "capture_of_a_carrier": {"charge_before": 3, "captures": "electron", "zero_phonon_line_eV": 3.37, "relaxation_energy_eV": 1.02, "mean_phonon_energy_meV": 63, "huang_rhys_factor": 16.2, "classical_barrier_to_nonradiative_capture_eV": 1.36, "emission_peak_if_radiative_eV": 2.35, "emission_width_at_300_K_eV": 0.65}}, "structure": {"cell": {"a": 13.753, "b": 9.877, "c": 9.982}, "sites": [["Lu", "8d", 0.1183, 0.2492, 0.0338], ["Mo", "4c", 0, 0.974, 0.25], ["Mo", "8d", 0.1439, 0.3939, 0.383], ["O", "8d", 0.0312, 0.3221, 0.4268], ["O", "8d", 0.0602, 0.1286, 0.8682], ["O", "8d", 0.0858, 0.0778, 0.1684], ["O", "8d", 0.1399, 0.4298, 0.9102], ["O", "8d", 0.1668, 0.3616, 0.2122], ["O", "8d", 0.2364, 0.3216, 0.4826]], "relaxed_in": "r²SCAN", "starting_structure": "a calculated one from the Materials Project"}, "ground_state": {"method": "r²SCAN", "program": "our DFT code", "energy_above_hull_meV_per_atom": 0, "magnetic_order": "none"}, "notes_on_the_results": {"notes": ["Aligned by the mean electrostatic potential, HSE06's valence-band top lies 0.72 eV below r²SCAN's, and its conduction-band bottom 0.37 eV above r²SCAN's, whose gap is 4.39 eV with the supercell's settings. Unless it is said below, a deep level stays put while those edges move, so its depth changes by that edge's shift.", "At a charge of +3, with one unpaired electron and 76% of the atoms' spin on one Mo, it has 5 O at 1.90 to 2.18 Å, and 4 O atoms have moved 0.6 to 0.8 Å towards it. At a charge of +5, with one unpaired electron and 82% of the atoms' spin on one Mo, it has 4 O at 1.70 to 2.07 Å, and one Mo atom has moved 1.3 Å off its site. At a charge of +2, with two unpaired electrons and 81% of the atoms' spin on one Mo, it has 5 O at 1.98 to 2.22 Å, and 2 O atoms have moved 0.6 to 0.8 Å off their sites. At a charge of +1, with three unpaired electrons and 86% of the atoms' spin on one Mo, it has 5 O at 2.08 to 2.51 Å, and 2 O atoms have moved 0.6 to 0.8 Å off their sites. At a charge of 0, with two unpaired electrons and 71% of the atoms' spin on one Mo, it has 4 O at 2.07 to 2.19 Å, and one O atom has moved 0.9 Å towards it.", "At a charge of −2 it or the atoms near it can rearrange, but the best such structure that was found misses being stable by 0.26 eV where it comes nearest: it has 3 O at 1.97 to 2.08 Å, and 3 O atoms have moved 1.1 to 1.2 Å off their sites.", "From its element at 0 K, whatever else that would form, it costs 1.49 eV less.", "At a charge of +3 the defect can capture an electron from the conduction-band bottom, which frees 3.37 eV. The atoms then move, by 4.1 amu^½ Å in mass-weighted distance, and give 1.02 eV to phonons, so the emission peaks at 2.35 eV. Of that relaxation, 0.29 eV is the correction for the cell's size, mostly for the ions' polarisation beyond it. The motion and its forces are only those within the cell. By the forces that set off that motion, the phonons' mean energy is 63 meV, and so the Huang–Rhys factor is 16. That makes the band 0.60 eV wide at half its height in the cold, and 0.65 eV at 300 K. The two states' parabolas cross 1.4 eV up, which is the classical barrier to capture without light. Any error in HSE06's gap passes into these energies. Stiff modes rule the phonons' mean energy, so the Huang–Rhys factor is a lower bound. This isn't the light of a transition within Mo's own d or f shells, which wasn't calculated. The electron is taken from its band's edge, though by this method it first traps itself in this crystal, by 0.71 eV, which would lower the zero-phonon line by as much. In our tests in GaN, this method's emission peaks were 0.15 to 0.9 eV too low.", "Where Mo has a partly filled d or f shell, its levels are less sure, since r²SCAN misplaces such a shell. The spin isn't settled, since with one unpaired electron the charge of −1 lies only about 0.10 eV higher than with three. At a charge of +5 the correction for the cell's size is 5.1 eV. It takes the charge as a point, and hasn't been tested here at so high a charge, so what rests on that state is less sure than usual.", "The closed shell at a charge of +4 came out unstable beside a stable open one, from whose structure it wasn't started. So a lower form or spin of it may have been missed, and its energy and levels aren't settled.", "These numbers aren't settled, and are only for information. The charges that came out stable are +5, +3, +2, +1, 0 and −1. With the Fermi level at the valence-band top, the formation energy came out at −6.72 eV at a charge of +4. Counted from the valence-band top, the runs put the level (+5/+3) at 1.93 eV.", "O₂ is taken as no richer than at 1000 K and 1 bar, and all else is at 0 K. With the Fermi level less than 1.84 eV above the valence-band top its energy is below zero, so it would form until it had pushed the Fermi level back.", "The size correction reaches 7.5 eV, so the energy at a charge of +6, +5, +4 and +3 is less sure. The level (0/−1) lies inside r²SCAN's own conduction band, and would leave the gap if it moved with that edge to HSE06's. The level (0/−1) lies so near the conduction-band bottom that the charge −1 may not be stable. By this method, the last electron at a charge of −1 is bound hardly more deeply, if at all, than one that traps itself in the perfect crystal, which gains 0.71 eV with its self-interaction avoided. So it may belong or pass to the host, and that charge may not be stable. Its structure at a charge of +4 and −1 isn't described here, and may differ by bonds that are broken or made. Each charge's spin was chosen at a k-point that splits degenerate levels, and in PBEsol unless another came close there, so a higher one may be the true one. Only its likeliest places were calculated, so a lower one may have been missed. Only the nearest neighbours are listed, so longer bonds may be left out. In such a compound of Mo, HSE06's gap may be too wide as well as too narrow, and the levels' depths err with it. The edges' error also passes into the formation energies of charged states, and of those with a shallow or localised carrier."], "on_the_method": {"known_error": "This sort of defect wasn't checked systematically, but donors' levels deeper than 0.1 eV were 0.4 eV from measured ones on average, and anion vacancies' 0.6 eV; formation energies were 0.5 eV off for Schottky and Frenkel pairs, nearly all in halides, and a like calculation of neutral oxygen vacancies was 0.8 eV off."}}, "run_times": {"this_property": ["Our DFT code, r²SCAN single point (68 atoms, 8 k-points): 43 s on 4 vCPUs (Intel Xeon 6975P-C).", "Our DFT code, HSE06 single point with band energies (68 atoms, 4 k-points, bands at 4 k-points): 17 min on 32 vCPUs (AMD EPYC).", "Our DFT code, r²SCAN single point with band energies (68 atoms, 3×3×3 k-mesh, bands at 4 k-points): 2.1 min on 4 vCPUs (Intel Xeon Platinum 8259CL).", "Our DFT code, r²SCAN DFPT Γ-point phonons, permittivity and Born charges with their ground state (68 atoms, 8 k-points, further k-points of its own for the field's response): 8.0 min on 16 vCPUs (AMD EPYC).", "pydefect, finite-size charge corrections, 36 runs: 2 to 3 s each on 4 vCPUs, summing to 86 s.", "Its runs, timed or not, include those on the perfect crystal, and any on an element, but not those behind its hull of competing phases."]}}